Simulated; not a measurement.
{"formula": "Tl3YPu2Te6", "space_group": "C2/m", "property": "Bader charges", "method": {"name": "r²SCAN+rVV10, with Bader's analysis of the density", "program": "our DFT code", "known_error": "In our tests on over 100 crystals, our DFT code's and VASP's mean charges of an element differed by 0.01 e in the median, and by about 0.3 e at most, in perchlorates, where our DFT code's match a calculation with all the electrons."}, "notes": ["A Bader charge is not an oxidation state: in a salt it's usually smaller, and in an alloy it also counts how the atoms share the space.", "Our own script averages the atoms' charges, and gives any maximum of the density on a bond between two like atoms of a non-metal or metalloid to those atoms.", "The values leave out spin–orbit coupling.", "The remaining notes are on the crystal's structure and ground state.", "A partly filled 5f shell has several states in r²SCAN, and a calculation can end in one that is up to 0.1 eV per atom above the lowest, with another gap and another ranking of the magnetic orders.", "With moments on an open 5f shell, the gap in r²SCAN+rVV10 was typically one to two thirds of HSE06's in our tests, both without spin–orbit coupling, which may narrow them.", "r²SCAN+rVV10 can choose the wrong magnetic order, or give one to a crystal that really has none."], "caution": "The crystal's structure or ground state is in some doubt; see the notes after the results.", "structure": {"cell": {"a": 7.739, "b": 13.554, "c": 8.443, "beta": 108.15}, "sites": [["Tl", "2a", 0, 0, 0], ["Tl", "4g", 0, 0.3314, 0], ["Y", "2d", 0, 0.5, 0.5], ["Pu", "4h", 0, 0.1663, 0.5], ["Te", "4i", 0.2444, 0, 0.7189], ["Te", "8j", 0.2365, 0.3361, 0.7171]], "relaxed_in": "r²SCAN+rVV10", "starting_structure": "a calculated one from the Alexandria database"}, "values": {"mean_charges_e": {"Tl": 0.49, "Y": 1.85, "Pu": 1.58, "Te": -1.08}, "mean_basin_volumes_Å3": {"Tl": 32.3, "Y": 16.7, "Pu": 23.5, "Te": 43.4}}, "ground_state": {"method": "r²SCAN+rVV10", "program": "our DFT code", "energy_above_hull_meV_per_atom": 0, "magnetic_order": "antiferromagnetic"}, "notes_on_the_results": {"notes": ["The remaining notes are on the crystal's structure and ground state.", "The ground state's moments on plutonium are the spins alone, without the orbital moments that spin–orbit coupling brings. The real moments on plutonium, and their order, may be quite different, or they may vanish.", "The ground state's band edges weren't searched for again with spin–orbit coupling, so its gap with that may be too wide."]}, "run_times": {"this_property": ["Our DFT code, r²SCAN+rVV10 single point with Bader charges (24 atoms, 72 k-points, spin-polarised): 3.4 min on 16 vCPUs (Intel Xeon)."]}}